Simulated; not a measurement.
{"formula": "BaCo2Ge2", "space_group": "I4/mmm", "property": "magnetic ordering temperature, exchange couplings and magnons", "method": {"name": "r²SCAN linear response, with a classical Monte Carlo", "program": "The DFT code and UppASD 6.0.2"}, "notes": ["The spins are turned slightly, with all the electrons free to relax, and the energy is mapped on E = −Σ J e·e over pairs of unit vectors, so a positive J favours parallel spins.", "The Curie–Weiss temperature is much rougher than an ordering temperature, and can have the wrong sign where couplings compete.", "A coupling's neighbours are the number of such pairs that an atom of its first site has, on average.", "The remaining notes are on the crystal's structure and ground state.", "r²SCAN puts the magnetic metals Cr, Fe and Co too low in energy beside many of their compounds, so one that has been made can seem unstable, most of all where that element is among its competing phases.", "r²SCAN can give a metal moments that are too large, or that the real one lacks, and can choose the wrong order."], "caution": "Some of these results are doubtful; see the notes after them.", "structure": {"cell": {"a": 4.106, "c": 11.968}, "sites": [["Ba", "2a", 0, 0, 0], ["Co", "4d", 0, 0.5, 0.25], ["Ge", "4e", 0, 0, 0.3439]], "relaxed_in": "r²SCAN", "starting_structure": "a calculated one from the Materials Project"}, "values": {"neel_temperature_K": 238, "mean_field_temperature_K": 349, "curie_weiss_temperature_K": -464, "model_keeps_the_order": true, "magnon_bandwidth_meV": 238, "fastest_magnon_speed_km_per_s": 110, "slowest_magnon_speed_km_per_s": 60, "mean_spins_with_what_they_induce_μB": {"Co": 1.09}, "chief_couplings": [{"pair": "Co–Co", "distance_Å": 2.9, "neighbours": 2, "spins": "opposed", "J_meV": -40.2}, {"pair": "Co–Co", "distance_Å": 2.9, "neighbours": 2, "spins": "parallel", "J_meV": 4.5}, {"pair": "Co–Co", "distance_Å": 4.11, "neighbours": 4, "spins": "opposed", "J_meV": -15.4}, {"pair": "Co–Co", "distance_Å": 5.81, "neighbours": 2, "spins": "parallel", "J_meV": 8.5}, {"pair": "Co–Co", "distance_Å": 5.81, "neighbours": 2, "spins": "parallel", "J_meV": -1.8}, {"pair": "Co–Co", "distance_Å": 5.98, "neighbours": 2, "spins": "parallel", "J_meV": 3.5}, {"pair": "Co–Co", "distance_Å": 6.49, "neighbours": 4, "spins": "opposed", "J_meV": 1.8}, {"pair": "Co–Co", "distance_Å": 6.49, "neighbours": 4, "spins": "parallel", "J_meV": 0.1}, {"pair": "Co–Co", "distance_Å": 6.65, "neighbours": 4, "spins": "parallel", "J_meV": -1.6}, {"pair": "Co–Co", "distance_Å": 6.65, "neighbours": 4, "spins": "opposed", "J_meV": 0.2}]}, "ground_state": {"method": "r²SCAN", "program": "dft", "energy_above_hull_meV_per_atom": 53, "magnetic_order": "antiferromagnetic"}, "notes_on_the_results": {"notes": ["The state that began with all its spins parallel has lost its moments, and lies 26 meV per spin above this order in r²SCAN, which is far less than parallel spins do in the model. So its spins don't follow the model, and none of these values can be relied on.", "In this calculation it is a metal.", "All of one atom's couplings add up to: Co +164 meV. In such a sum each counts as positive where it favours this order. The model fades them out between 12 and 24 Å, and each sum is of the faded ones, though the chief couplings are given whole. Pairs that the crystal's symmetry relates have different couplings in this order, which no Heisenberg model on a rigid lattice would give. One cause may be that the order strains the cell, so that the pairs' lengths differ from those listed by up to 0.03 Å. The couplings are therefore averaged, and then add up to: Co +90.3 meV. In the model, parallel spins lie 105 meV per spin above this order, with the structure held.", "In the model this order is stable against every small turn, so no spiral, canting or other order lies lower. That is for the averaged couplings. With those that were calculated, a small turn lowers this order's energy.", "Moments this small change their size as they turn, which the model leaves out, so the temperatures may be wrong by a factor of two or more. Couplings that oppose this order cancel 38% of those that favour it. The Monte Carlo's figure is sensitive to errors in that share.", "The magnons are from linear spin-wave theory without anisotropy. The higher magnons would be broadened by the electrons' spin flips. The model holds these small moments at a fixed size, so its magnons may be far off.", "The response is on a k-mesh of 675 points, with a smearing of 0.1 eV.", "A metal's distant couplings converge slowly. In our test on 142 metals of up to 16 atoms, by the force theorem, a k-mesh 1.5 times as fine, with the couplings faded out by 36 Å, changed the mean-field temperature by a median 1%. It changed those stiffnesses and magnon speeds that we would give as values by a median 3%, and one in ten by over 14%, and it reversed the order's stability against small turns in 9 of the metals.", "The remaining notes are on the crystal's structure and ground state.", "In its magnetic order, a distortion strains the crystal by up to 0.6%, which is averaged out in the structure that is given."]}, "run_times": {"this_property": ["r²SCAN single point (10 atoms, 96 k-points, spin-polarised, light settings): 19 s on 4 vCPUs (AMD EPYC).", "r²SCAN single point with exchange couplings (10 atoms, 675 k-points, spin-polarised): 8.6 min on 16 vCPUs (Intel Xeon).", "UppASD, classical Heisenberg Monte Carlo temperature scan with the model's ground state and spin waves (4 spins and 2,248 couplings per cell, supercells of some thousands of spins): 21 min on 2 vCPUs (Intel Xeon).", "Together these used 3.0 vCPU-hours."]}}